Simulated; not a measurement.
{"formula": "Ag7Sb9O25", "space_group": "R3m", "property": "relaxed structure and formation energy", "method": {"name": "r²SCAN", "program": "our DFT code", "known_error": "On oxides and halides in our tests, it missed measured formation enthalpies by 0.07 eV per atom and volumes by 1% on average. Its competing phases and elements may have used any of our builds. Put on one zero, their energies agreed within 0.13 meV per atom in nine of ten, but about one magnetic run in fifty ended in another state."}, "notes": ["A learned potential took the relaxation's first steps, and DFT finished it. No distortion of lower symmetry was looked for, except any that an order of spins or orbitals brings, so the crystal may be unstable against one.", "The values with spin–orbit coupling rest on a further run, with no atom moved. All the others leave it out. In our tests on six compounds, our DFT code and VASP differed by 0.01 eV per atom on average in the coupling's effect on the formation energy.", "The hull is built from a list of measured and predicted phases of these elements, in the same method. Most of those were relaxed by a learned potential and then loosely by DFT, which in a few left the potential's cell as it was.", "In our tests the cohesive energies of 22 transition metals missed by 0.4 eV per atom on average, and a compound carries its elements' errors in proportion.", "A label such as Ag1 counts that element's sites, in the structure's order.", "The formation energy is relative to fcc Ag, rhombohedral Sb and O₂ molecules.", "Our list of phases has no other structure of this formula, so none was compared.", "The relaxed crystal is itself among the listed phases, one from the Materials Project.", "r²SCAN puts Cu's and Ag's filled d levels too high, so such a compound's gap is typically 0.8 to 1.5 eV too narrow, and can close."], "values": {"formation_energy_eV_per_atom": -1.155, "energy_above_hull_meV_per_atom": 46, "cohesive_energy_eV_per_atom": 3.94, "band_gap_eV": 1.07, "gap_is_direct": false, "least_direct_gap_eV": 1.23, "density_g_per_cm3": 6.91, "volume_Å3_per_atom": 13.19, "magnetic_order": "none", "formation_energy_with_spin_orbit_eV_per_atom": -1.145, "band_gap_with_spin_orbit_eV": 1.04, "least_direct_gap_with_spin_orbit_eV": 1.1, "dimensions_of_bonding": 3, "is_polar": true, "nearest_neighbours_Å": {"Sb–O": 1.95, "Ag–O": 2.44}, "neighbours": {"Ag1": "6 O (3 at 2.55 and 3 at 2.56 Å)", "Ag2": "6 O at 2.51 to 2.68 Å, 1 Sb at 2.99 Å and 2 Ag at 3.03 Å", "Ag3": "6 O at 2.44 to 2.64 Å and 2 Ag at 3.01 Å", "Sb1, Sb3 and Sb4": "6 O at 1.96 to 1.99 Å [SbO₆ octahedron, angles 85 to 96°]", "Sb2": "6 O (3 at 2.03 and 3 at 2.62 Å) and 3 Ag at 2.99 Å", "Sb5": "7 O at 1.95 to 2.28 Å [distorted SbO₇ pentagonal bipyramid]", "O1": "3 Sb at 2.09 Å", "O2, O3, O4, O6, O7 and O8": "2 Sb at 1.95 to 1.99 Å (133 to 136° apart) and 2 Ag at 2.50 to 2.68 Å", "O5": "3 Sb (1 at 2.03 and 2 at 2.28 Å) and 1 Ag at 2.44 Å", "O9": "3 Sb (2 at 1.98 and 1 at 2.62 Å, the nearest two 137° apart) and 1 Ag at 2.54 Å"}, "shortest_distances_of_other_pairs_Å": {"Sb–Sb": 3.56}, "lowest_mixture_of_other_formulas": [{"formula": "AgSbO3", "space_group": "Fd-3m", "share_of_atoms": 0.854, "formation_energy_eV_per_atom": -1.151, "structure_is_from": "the Materials Project"}, {"formula": "SbO2", "space_group": "C2/c", "share_of_atoms": 0.146, "formation_energy_eV_per_atom": -1.499, "structure_is_from": "the Materials Project"}], "energy_above_that_mixture_meV_per_atom": 46}, "structure": {"cell": {"a": 7.243, "c": 35.716}, "sites": [["Ag", "3a", 0, 0, 0], ["Ag", "9b", 0.1394, 0.8606, 0.5798], ["Ag", "9b", 0.1946, 0.8054, 0.0843], ["Sb", "3a", 0, 0, 0.2481], ["Sb", "3a", 0, 0, 0.5119], ["Sb", "3a", 0, 0, 0.7493], ["Sb", "9b", 0.1667, 0.8333, 0.332], ["Sb", "9b", 0.1697, 0.8303, 0.8313], ["O", "3a", 0, 0, 0.1539], ["O", "9b", 0.132, 0.868, 0.278], ["O", "9b", 0.1329, 0.8671, 0.6528], ["O", "9b", 0.1364, 0.8636, 0.7779], ["O", "9b", 0.1897, 0.8103, 0.1525], ["O", "9b", 0.2006, 0.7994, 0.0115], ["O", "9b", 0.2013, 0.7987, 0.3862], ["O", "9b", 0.2022, 0.7978, 0.8849], ["O", "9b", 0.2085, 0.7915, 0.5128]], "relaxed_in": "r²SCAN", "before_relaxation": {"source": "a calculated one from the Alexandria database", "space_group": "R3m", "cell": {"a": 7.34, "c": 36.204}, "sites": [["Ag", "3a", 0, 0, 0], ["Ag", "9b", 0.138, 0.862, 0.58], ["Ag", "9b", 0.1952, 0.8048, 0.0852], ["Sb", "3a", 0, 0, 0.2486], ["Sb", "3a", 0, 0, 0.5123], ["Sb", "3a", 0, 0, 0.7499], ["Sb", "9b", 0.1667, 0.8333, 0.3327], ["Sb", "9b", 0.1697, 0.8303, 0.832], ["O", "3a", 0, 0, 0.1546], ["O", "9b", 0.133, 0.867, 0.2784], ["O", "9b", 0.1337, 0.8663, 0.6532], ["O", "9b", 0.137, 0.863, 0.7783], ["O", "9b", 0.1889, 0.8111, 0.1533], ["O", "9b", 0.1997, 0.8003, 0.0121], ["O", "9b", 0.2005, 0.7995, 0.3869], ["O", "9b", 0.2012, 0.7988, 0.8858], ["O", "9b", 0.207, 0.793, 0.5138]]}}, "notes_on_the_results": {"notes": ["Through its 6 O, Ag1 shares edges with 6 Sb, and corners with 6 Ag (Ag–O–Ag 98 to 99°). Through their 6 O, Ag2 and Ag3 each share edges with 6 Sb, and corners with 5 Ag (Ag–O–Ag 74 to 107°) and 1 Sb. Through their 6 O, Sb1, Sb3 and Sb4 each share edges with 6 Ag, and corners with 6 Sb (Sb–O–Sb 133 to 136°). Through its 6 O, Sb2 shares edges with 6 Sb, and corners with 6 Ag. Through its 7 O, Sb5 shares edges with 4 Ag and 4 Sb, and corners with 4 Sb.", "No lower state came from starting with parallel or opposed spins.", "The band gap is indirect, from a point near k = (0.33, 0.28, 0.22) to Γ. The least direct gap lies at Γ. Here k is in the reciprocal axes of the conventional cell."]}, "run_times": {"relaxation_and_ground_state": ["The learned potential PET-MAD, first guess at the structure, which DFT may not use (41 atoms): 25 s on 4 vCPUs (AMD EPYC).", "Our DFT code, r²SCAN single point, 3 runs (41 atoms): from 17 s (16 k-points, spin-polarised, light settings) to 35 s (108 k-points) on 16 vCPUs (Intel Xeon), summing to 79 s.", "Our DFT code, r²SCAN single point, 2 runs (41 atoms, 16 k-points): 32 s and 34 s (light settings) on 4 vCPUs (Intel Xeon).", "Our DFT code, r²SCAN relaxation (41 atoms, 25 k-points, 7 steps): 53 s on 16 vCPUs (Intel Xeon).", "Our DFT code, r²SCAN single point with band energies, 3 runs (41 atoms, 25 k-points): from 21 s (bands at 11 k-points) to 45 s (bands at 27 k-points) on 16 vCPUs (Intel Xeon), summing to 1.7 min.", "Our DFT code, r²SCAN+SOC single point with band energies (41 atoms, 16 k-points, bands at 8 k-points): 82 s on 16 vCPUs (Intel Xeon).", "Together these used 91 vCPU-minutes."]}}